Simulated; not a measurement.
{"formula": "Yb2CdSb2", "space_group": "Cmc2_1", "property": "Seebeck coefficient against doping and temperature", "of": {"carriers": "electrons"}, "method": {"name": "Boltzmann equation at a constant relaxation time, on r²SCAN's bands with spin–orbit coupling and without rVV10", "program": "The DFT code and BoltzTraP2 26.3.1", "known_error": "In our tests on six undoped semimetals at 300 K, it had the wrong sign in four, and missed the measured coefficients by 9 to 177 μV/K. In later tests with the DFT code on ScAs and WSi₂, whose bands overlap by over 1 eV, it had the right signs, and missed their small coefficients by up to 7 μV/K. Our only test on a doped crystal whose bands overlap by over 0.1 eV in r²SCAN was Cu₃SbSe₄, which is really a semiconductor, and there it missed measured coefficients by up to 340 μV/K. Our checks add no k-points between the lines that a note describes, so a value can occasionally be off by several times what they show, above all where many bands cross near an edge, as in a supercell."}, "notes": ["Each mass is that of one parabolic band with as many electrons and the same conductivity or Seebeck coefficient. Those are of the electrons alone, and count the undoped crystal's own among them.", "The values without an axis are for grains of all orientations side by side.", "While one sign of carrier conducts, the coefficient depends on how the relaxation time changes with energy, and not on its length. The second set of values has scattering in proportion to the density of states, which in doped crystals missed measurements by more, nearly always falling short, and sometimes had the wrong sign. Among undoped semimetals it had the measured sign in CoSi, NbP, NbAs, TaAs and ScAs, but on r²SCAN's bands not in Fe₂VAl.", "Doping only moves the Fermi level in the static crystal's bands, which is crude at 10²¹ per cm³. Phonon drag and polarons are left out, and whether the crystal can be so doped or so heated isn't calculated.", "The remaining notes are on the crystal's structure and ground state.", "r²SCAN binds trivalent Yb too weakly, by about 0.6 eV for each Yb atom beyond its usual error, and divalent YbCl₂ by 0.4, in our tests against measurement."], "caution": "Some of these results are doubtful; see the notes after them.", "structure": {"cell": {"a": 4.615, "b": 17.19, "c": 6.99}, "sites": [["Yb", "4a", 0, 0.019, 0], ["Yb", "4a", 0, 0.1954, 0.3054], ["Cd", "4a", 0, 0.3988, 0.179], ["Sb", "4a", 0, 0.1812, 0.8014], ["Sb", "4a", 0, 0.4313, 0.7736]], "relaxed_in": "r²SCAN+rVV10", "starting_structure": "a calculated one from the Materials Project"}, "values": {"net_doping_per_cm3": [1e+18, 1e+19, 1e+20, 1e+21], "seebeck_coefficient_microvolt_per_K": {"300 K": [-65, -65, -64, -38], "600 K": [-75, -74, -73, -60], "900 K": [-80, -80, -79, -72]}, "seebeck_coefficient_with_scattering_by_density_of_states_microvolt_per_K": {"300 K": [-101, -100, -96, -35], "600 K": [-58, -58, -55, -24], "900 K": [-27, -27, -26, -13]}, "seebeck_coefficient_by_axis_microvolt_per_K": {"a": {"300 K": [-79, -79, -76, -35], "600 K": [-67, -67, -66, -46], "900 K": [-58, -58, -57, -49]}, "b": {"300 K": [7, 7, 6, -33], "600 K": [-81, -81, -83, -106], "900 K": [-143, -143, -143, -139]}, "c": {"300 K": [-59, -59, -59, -55], "600 K": [-99, -99, -99, -88], "900 K": [-106, -106, -105, -95]}}, "conductivity_over_relaxation_time_1e18_per_ohm_m_s": {"300 K": [19, 19, 20, 39], "600 K": [37, 37, 38, 48], "900 K": [53, 53, 54, 61]}, "conductivity_over_relaxation_time_by_axis_1e18_per_ohm_m_s": {"a": {"300 K": [41, 41, 43, 90], "600 K": [80, 80, 82, 100], "900 K": [100, 100, 100, 110]}, "b": {"300 K": [7.0, 7.0, 7.0, 7.8], "600 K": [9.3, 9.3, 9.5, 13], "900 K": [19, 19, 20, 25]}, "c": {"300 K": [9.4, 9.5, 9.8, 21], "600 K": [21, 21, 22, 31], "900 K": [37, 37, 38, 45]}}, "undoped_seebeck_coefficient_microvolt_per_K": {"300 K": -65, "600 K": -75, "900 K": -80}, "undoped_seebeck_coefficient_with_scattering_by_density_of_states_microvolt_per_K": {"300 K": -101, "600 K": -58, "900 K": -27}, "undoped_seebeck_coefficient_by_axis_microvolt_per_K": {"a": {"300 K": -79, "600 K": -67, "900 K": -58}, "b": {"300 K": 7, "600 K": -81, "900 K": -143}, "c": {"300 K": -59, "600 K": -99, "900 K": -106}}, "undoped_conductivity_over_relaxation_time_1e18_per_ohm_m_s": {"300 K": 19, "600 K": 37, "900 K": 53}, "undoped_conductivity_over_relaxation_time_by_axis_1e18_per_ohm_m_s": {"a": {"300 K": 41, "600 K": 80, "900 K": 100}, "b": {"300 K": 7.0, "600 K": 9.3, "900 K": 19}, "c": {"300 K": 9.4, "600 K": 21, "900 K": 37}}, "undoped_carriers_of_each_sign_per_cm3": {"300 K": 4.7e+20, "600 K": 9.8e+20, "900 K": 1.7e+21}, "fermi_level_above_the_conduction_band_bottom_eV": {"300 K": [0.1, 0.1, 0.1, 0.2], "600 K": [0.18, 0.18, 0.19, 0.24], "900 K": [0.26, 0.26, 0.26, 0.3]}, "conductivity_mass_in_electron_masses": {"300 K": [0.78, 0.78, 0.78, 0.73], "600 K": [0.76, 0.76, 0.76, 0.79], "900 K": [0.9, 0.9, 0.9, 0.94]}, "seebeck_mass_in_electron_masses": {"300 K": [1.9, 1.9, 1.8, 1.3], "600 K": [1.4, 1.4, 1.4, 1.3], "900 K": [1.4, 1.4, 1.4, 1.4]}, "highest_power_factor_over_relaxation_time_1e10_W_per_m_K2_s": {"300 K": 8.2, "600 K": 21, "900 K": 34}, "doping_at_that_power_factor_per_cm3": {"300 K": 9e+19, "600 K": 1e+17, "900 K": 1e+17}, "seebeck_coefficient_at_that_power_factor_microvolt_per_K": {"300 K": -64, "600 K": -75, "900 K": -80}, "overlap_of_these_bands_eV": 0.16}, "ground_state": {"method": "r²SCAN+rVV10", "program": "dft", "energy_above_hull_meV_per_atom": 16, "magnetic_order": "none"}, "notes_on_the_results": {"notes": ["Those differ slightly, which adds to the error of any difference between the runs, and can by itself fail a check.", "The undoped crystal's own electrons and holes change the coefficient by 10 μV/K or more up to 10²⁰ per cm³ at 300 K, up to 10²¹ at 600 K and up to 10²¹ at 900 K, and the second set's often at heavier doping and lower temperature too. Those values hang on the overlap, and on giving electrons and holes the same relaxation time. r²SCAN can close a real gap.", "The bands have an overlap of 0.16 eV, against an overlap of 0.29 eV without spin–orbit coupling. A narrow gap or an overlap can change much with the method, and these results with it. r²SCAN puts empty f bands too low and filled ones too high, so these results would be unreliable if the narrow f bands of Yb lay near a band edge, which this calculation doesn't tell.", "Within 0.3 eV of their bottom, the conduction bands have minima at the zone-boundary point k = (0, 1, 0) (one valley), at a point near k = (0.39, 0.01, 0) (2 valleys, in one spin–orbit branch, 0.11 eV higher), at a point near k = (0.39, 0.01, 0) (2 valleys, in one spin–orbit branch, 0.14 eV higher) and at the zone-boundary point k = (0, 0, 0.5) (one valley, in one spin–orbit branch, 0.22 eV higher). Here k is in the reciprocal axes of the conventional cell. Valleys with a barrier of under 15 meV between them count as one. Where the coupling parts the spins, a valley that is named for a point may lie beside it. Where two bands cross, the interpolation can make the crossing look like a valley.", "The sums count the calculated bands' states within 1.2 eV of the band edges, with BoltzTraP2's limit on the Fermi function's argument (fd._FD_XMAX) set to 60. For the second set, our script finds the mean squared velocity at each energy in bins of 0.005 meV, on up to eight randomly shifted k-meshes.", "BoltzTraP2 interpolated the bands from 830 k-points that symmetry leaves distinct, and misses further points near the edges by about 1 meV. The crystal's lattice planes lie up to 8.6 Å apart, so each k-point near a band edge was put on a line of 16 across the zone, at right angles to those planes. As a check, the sums were repeated with lines of half as many, and with a Fourier series that is smoother from one line to the next, and on a coarser mesh of the interpolated bands, each time with other random shifts. That changes the given tables of Seebeck coefficients and conductivities by 2% or less, with a coefficient's size taken as at least 86 μV/K and at most 500.", "If the real crystal has a gap, even HSE06 may leave it too narrow or closed, since the structure was relaxed without one, which can move the bonds that set it.", "The undoped values hang on the overlap, and the coefficient above all on the assumption that electrons and holes have the same relaxation time.", "The highest power factor is sought among the dopings of 10¹⁷ to 10²¹ per cm³ that give the coefficient the carriers' own sign, and leave the Fermi level within 0.5 eV of the overlap. At 600 and 900 K it is still rising at one of those limits. At 300, 600 and 900 K its coefficient is under 100 μV/K in size, so the carriers' own conduction of heat would leave a poor thermoelectric.", "The remaining notes are on the crystal's structure and ground state.", "r²SCAN puts ytterbium's filled 4f states too high, which often closes a gap. In that functional the crystal's electrons nearly fill whole bands, so the real one may well be a semiconductor."]}, "run_times": {"this_property": ["r²SCAN single point, 2 runs (10 atoms): 16 s (36 k-points) and 56 s (360 k-points) on 4 vCPUs.", "r²SCAN single point with band energies, 2 runs (10 atoms, 162 k-points): 61 s (bands at 152 k-points) and 79 s (bands at 492 k-points) on 16 vCPUs (Intel Xeon).", "r²SCAN single point with band energies (10 atoms, 162 k-points, bands at 20 k-points): 55 s on 4 vCPUs (Intel Xeon).", "r²SCAN+SOC single point with band energies, 5 runs (10 atoms, 200 k-points): from 54 s (bands at 4 k-points) to 3.3 min (bands at 169 k-points) on 16 vCPUs, summing to 11 min.", "r²SCAN+SOC single point with band energies, 3 runs (10 atoms, 200 k-points): from 11 min (bands at 134 k-points) to 17 min (bands at 135 k-points) on 16 vCPUs (Intel Xeon), summing to 44 min.", "BoltzTraP2, band interpolation and Boltzmann transport, 4 runs (10 atoms, 48 bands): from 62 s to 2.8 min (both of those: 830 irreducible k-points) on 4 vCPUs (AMD EPYC), summing to 7.0 min.", "BoltzTraP2, band interpolation and search for valleys (10 atoms, 48 bands, 433 irreducible k-points): 27 s on 4 vCPUs (AMD EPYC).", "Together these used 16 vCPU-hours."]}}